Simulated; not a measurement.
{"formula": "CsHgTaCl6", "space_group": "P312", "property": "Bader charges", "method": {"name": "r²SCAN+rVV10, with Bader's analysis of the density", "program": "our DFT code", "known_error": "In our tests on over 100 crystals, our DFT code's and VASP's mean charges of an element differed by 0.01 e in the median, and by about 0.3 e at most, in perchlorates, where our DFT code's match a calculation with all the electrons."}, "notes": ["A Bader charge is not an oxidation state: in a salt it's usually smaller, and in an alloy it also counts how the atoms share the space.", "Our own script averages the atoms' charges, and gives any maximum of the density on a bond between two like atoms of a non-metal or metalloid to those atoms.", "The values leave out spin–orbit coupling.", "The remaining notes are on the crystal's structure and ground state.", "The gap of a halide in r²SCAN+rVV10 is typically 25 to 35% too narrow, by our tests.", "With spin–orbit coupling a gap in r²SCAN+rVV10 is usually too narrow, so it needn't be nearer the real one than the gap without."], "values": {"mean_charges_e": {"Cs": 0.91, "Hg": 0.1, "Ta": 2.59, "Cl": -0.6}, "mean_basin_volumes_Å3": {"Cs": 39.3, "Hg": 41.7, "Ta": 10.9, "Cl": 31.7}}, "structure": {"cell": {"a": 7.971, "c": 5.911}, "sites": [["Cs", "1a", 0, 0, 0], ["Hg", "1d", "1/3", "2/3", 0.5], ["Ta", "1f", "2/3", "1/3", 0.5], ["Cl", "6l", 0.4236, 0.0919, 0.7293]], "relaxed_in": "r²SCAN+rVV10", "starting_structure": "a calculated one from the Alexandria database"}, "ground_state": {"method": "r²SCAN+rVV10", "program": "our DFT code", "energy_above_hull_meV_per_atom": 135, "magnetic_order": "none"}, "notes_on_the_results": {"notes": ["The basins leave out 13% of the cell, where the density is under 0.001 electrons per bohr³."]}, "run_times": {"this_property": ["Our DFT code, r²SCAN+rVV10 single point with Bader charges (9 atoms, 175 k-points): 40 s on 4 vCPUs (Intel Xeon)."]}}